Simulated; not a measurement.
{"formula": "RbLiHg2F8", "space_group": "P-1", "property": "magnetic ground state among collinear orders", "method": {"name": "r²SCAN", "program": "our DFT code", "known_error": "On insulators without a U in our tests, it told rightly whether a magnet has a net moment or is an antiferromagnet in 124 of 135, missed measured ordered moments by 0.4 μB on average, and gave an order to 9 of 22 that really have none. Its competing phases and elements may have used any of our builds. Put on one zero, their energies agreed within 0.13 meV per atom in nine of ten, but about one magnetic run in fifty ended in another state."}, "notes": ["The moments are spins alone, and a site's is that within a sphere whose radius is about 0.4 of its atom's shortest bond.", "A label such as F1 counts that element's sites, in the structure's order.", "The values with spin–orbit coupling rest on a further run, with no atom moved and the spins started along c. All the others leave it out."], "caution": "Some of these results are doubtful; see the notes after them.", "structure": {"cell": {"a": 3.719, "b": 4.811, "c": 10.993, "alpha": 90.15, "beta": 86.01, "gamma": 95.83}, "sites": [["Rb", "1a", 0, 0, 0], ["Li", "1b", 0, 0, 0.5], ["Hg", "2i", 0.5103, 0.497, 0.2975], ["F", "2i", 0.0435, 0.2655, 0.3703], ["F", "2i", 0.0281, 0.2809, 0.7817], ["F", "2i", 0.5088, 0.7803, 0.437], ["F", "2i", 0.4942, 0.7421, 0.8569]], "relaxed_in": "r²SCAN", "starting_structure": "a calculated one from the Alexandria database"}, "values": {"magnetic_order": "antiferromagnetic", "kind_of_order_is_decided_in_this_method": true, "net_moment_μB_per_formula_unit": 0.0, "site_moments_μB": {"Hg": [0.33, -0.33], "F1": [0.14, -0.14], "F2": [0.18, -0.18], "F3": [0.16, -0.16], "F4": [0.16, -0.16]}, "with_spin_orbit": {"sizes_of_spin_moments_μB": {"Hg": 0.33, "F": 0.15}}, "without_it_on_the_same_k_points": {"sizes_of_spin_moments_μB": {"Hg": 0.33, "F": 0.16}}, "list_of_orders": [{"order": "the ground state's order (spins opposed in none of the Hg–Hg pairs at 3.72 Å, all at 4.45 Å, none at 4.81 Å and all at 6.54 Å)", "energy_meV_per_magnetic_atom": -11.0}, {"order": "spins opposed in none of the Hg–Hg pairs at 3.72 Å, all at 4.45 Å, none at 4.81 Å and half at 6.54 Å", "energy_meV_per_magnetic_atom": -10.7}, {"order": "spins opposed in all of the Hg–Hg pairs at 3.72 Å, none at 4.45 Å, all at 4.81 Å and all at 6.54 Å", "energy_meV_per_magnetic_atom": -9.5}, {"order": "spins opposed in all of the Hg–Hg pairs at 3.72 Å, none at 4.45 Å, all at 4.81 Å and half at 6.54 Å", "energy_meV_per_magnetic_atom": -9.3}, {"order": "parallel spins", "energy_meV_per_magnetic_atom": 0}]}, "ground_state": {"method": "r²SCAN", "program": "our DFT code", "energy_above_hull_meV_per_atom": 41}, "repeats": [{"of": "relaxation and ground state", "report": ["VASP relaxed RbLiHg₂F₈ again in r²SCAN, from our DFT code's structure but with its own starting spins, with VASP's own PAW files and energies of the elements. Our DFT code's values are in brackets.", "It has space group P-1, with a = 3.718 Å (3.719 Å), b = 4.818 Å (4.811 Å), c = 11.002 Å (10.993 Å), α = 90.25° (90.15°), β = 85.94° (86.01°), γ = 95.87° (95.83°), and no atom shifted by more than 0.007 Å within the cell.", "Formation energy: −1.886 eV per atom (−1.878).", "Volume: 16.30 Å³ per atom (16.27).", "Gap: 0.90 eV (0.93).", "Net moment: 0.00 μB per formula unit (0.00).", "Largest site moment: 0.33 μB (0.33).", "Magnetism: antiferromagnetic, with no net moment. Spins are parallel out to 4.45 Å, and opposed in all of the Hg–Hg pairs at 4.82 Å and in none at 5.65 Å. The spins form alternating (010) layers, 4.8 Å apart. The moments within atomic spheres, whose radii are about 0.4 of each atom's shortest bond and so grow with it, are Hg ±0.33, F1 ±0.14, F2 ±0.18, F3 ±0.16, F4 ±0.16 μB.", "This is the lowest state found from 17 collinear starts. On the structure relaxed from parallel spins, rougher runs with fewer k-points give the states these energies in meV per Hg, by the share of Hg–Hg pairs that are opposed: this order (none at 3.72 Å, none at 4.45 Å, all at 4.82 Å, half at 6.55 Å and all at 6.57 Å), −15.7; none at 3.72 Å, all at 4.45 Å, none at 4.82 Å, all at 6.55 Å and all at 6.57 Å, −10.7; none at 3.72 Å, all at 4.45 Å, all at 4.82 Å, half at 6.55 Å and none at 6.57 Å, −9.3; all at 3.72 Å, none at 4.45 Å, all at 4.82 Å, half at 6.55 Å and all at 6.57 Å, −9.1; parallel, 0. With the full k-points, and relaxed only where that promised a gain, this state lies 9.2 meV per Hg below parallel spins. Relaxing this order promised next to no gain, so its structure is the one to which the parallel start relaxed. The list leaves out further states, from −8.7 up."], "run_times": {"this_calculation": ["VASP, r²SCAN single point, 2 runs (12 atoms, light settings): 6.2 min (72 k-points) and 17 min (24 k-points, spin-polarised) on 4 vCPUs.", "VASP, r²SCAN single point, 22 runs (spin-polarised): from 3.4 min (12 atoms, 72 k-points, light settings) to 57 min (24 atoms, 56 k-points) on 16 vCPUs, summing to 4.1 h.", "The learned potential PET-OMat, finite-difference Hessian to precondition DFT's relaxation (12 atoms): 10 s on 4 vCPUs (Intel Xeon).", "VASP, r²SCAN relaxation (12 atoms, 60 k-points, spin-polarised, 3 steps): 11 min on 16 vCPUs (Intel Xeon).", "VASP, r²SCAN single point with band energies (24 atoms, 56 k-points, bands at 277 k-points, spin-polarised): 65 min on 32 vCPUs (AMD EPYC).", "Together these used 104 vCPU-hours."]}}], "notes_on_the_results": {"notes": ["By their coarse meshes of k-points, the list's energies can be several meV off.", "The crystal's relaxation moved far from the starting structure.", "Spins are parallel out to 3.72 Å, and opposed in all of the Hg–Hg pairs at 4.45 Å and in none at 4.81 Å. The spins form alternating (001) layers, 4.4 to 6.5 Å apart.", "This is the lowest state found from 23 collinear starts. The list's distances and energies, per Hg, are from rougher runs with fewer k-points, on the structure relaxed from parallel spins. With the full k-points, and relaxed only where that promised a gain, this state lies 11.0 meV per Hg below parallel spins. Relaxing this order promised next to no gain, so its structure is the one to which the parallel start relaxed. The list leaves out further states, from −9.2 up.", "At its size, the gap in r²SCAN is typically 20 to 40% too narrow, by our tests, and can be under half the real one."]}}